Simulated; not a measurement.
{"step": "CCH2CH2CCCH2CHC* + O* → CCH2CH2CCCHCHC* + OH*", "face": "Ir(111)", "about": "Part of a network of reactions for the thermal atomic layer deposition of Ir on itself. The slab was cut from the crystal at rev-vdW-DF2's lattice (a = 3.859 Å), and is 11.1 Å thick, with its lowest 67% of atoms held. In rev-vdW-DF2's tests of this slab with Cl, CO and an adatom, a finer k-mesh than the energies' moved an energy of adsorption by up to 0.02 eV (1.0%), a wider cell (where the site was the same) by 0.05 eV (2.3%), and more held layers by 0.06 eV (2.9%), where the percentages are of those energies' mean size.", "method": "Plane-wave PAW DFT in our DFT code. rev-vdW-DF2 made the structures and vibrations, from starts that learned potentials proposed, and r²SCAN+rVV10, optB88-vdW and RPBE are single points on those structures. optB88-vdW is close kin to rev-vdW-DF2, so their agreement shows little, and RPBE has no dispersion, so it binds large fragments too weakly. A star marks what is adsorbed. Each fragment is alone in its cell on a clean face, where a film that grows is crowded and rough. Energies are electronic, with no zero-point energy unless they say so. The slab is Ir96, with its lowest 64 atoms held, in a cell of 1.03 nm² by 27.5 Å, with a dipole correction. Its k-mesh is 2×2 shifted for structures and 3×3 shifted for energies, which are extrapolated from a Gaussian smearing of 0.2 eV. Each energy had a search for lower electronic states. rev-vdW-DF2's also tested for a magnet, and the other methods have spin only where it found one. Wavenumbers are with the slab held still, so by the reduced mass the stretch of a bond to one of its atoms is too low, by up to about half where that atom is much the lighter. Reactants and products are each at their lowest found, and apart, from runs that aren't among those timed here. Atoms count as bonded within 1.22 times the sum of their covalent radii plus 0.1 Å, and hollows of different stacking aren't told apart.", "search": "The learned potential PET-MAD began 18 scans and 40 guesses with the bonds half made, and refined the lowest, which it also tried at 24 other places. Another learned potential climbed from 32 copies of the lowest tops. DFT tried 4 of the lowest paths, and a lower one may exist. Moves between sites and conformers are taken to be faster than the step. One calculator jumped between all these structures, which is the likely cause of any warning on its trajectory's energy.", "known_errors": ["Against 15 barriers of small molecules on Ru, Rh, Ir and NiAl, derived from measurements (three are those of functionals that match molecular beams, one of them RPBE), the mean absolute error was 0.41 eV (46% of the mean size) in rev-vdW-DF2, 0.50 (55%) in r²SCAN+rVV10, 0.35 (39%) in optB88-vdW and 0.16 (18%) in RPBE. On average rev-vdW-DF2 put the 7 from the gas 0.56 eV (77%) too low, the 5 splittings on the surface 0.29 eV (31%) too low and the 3 recombinations 0.28 eV (22%) too high. In rev-vdW-DF2, 29 differences between them of over 0.2 eV (0.87 on average) were 58% off, and 86% had the right sign. So rev-vdW-DF2 missed our pass mark (0.2 eV and 25%, with differences under 50% off and 85% right in sign). RPBE met it. Trends between faces are barely tested. No measured case had a halogen, a precursor or a large ligand, or was on Mo or a silicide.", "A random 162 steps were searched again on PET-MAD alone, about three times as hard and from another seed. In rev-vdW-DF2 its top was over 0.1 eV lower (about 14% of a typical barrier) in 24, and that much higher in 11. Only 10 of the lower ones were converged saddles that lead to the products, and those were at most 0.5 eV lower.", "As a test of the program alone, VASP made r²SCAN+rVV10 single points on the same structures for 1099 steps of smaller fragments without spin. Its barriers differed from our DFT code's by a mean 0.004 eV (0.6% of their mean size), and by at most 0.03."], "outcome": "The top is a saddle that was converged on DFT's forces, with a negative curvature along its mode. DFT relaxations from its two sides gave the structures before and after it. Those could stop at 0.05 eV/Å, so either may be a shelf and no true minimum.", "top_above_the_reactants_eV": {"rev-vdW-DF2": 1.47, "r²SCAN+rVV10": 1.64, "optB88-vdW": 1.48, "RPBE": 1.45, "range": "0.19 eV, 13% of their mean size (0.17 eV without RPBE)"}, "reaction_energy_eV": {"rev-vdW-DF2": 0.32, "r²SCAN+rVV10": 0.4, "optB88-vdW": 0.27, "RPBE": 0.22, "range": "0.18 eV, 60% of their mean size (0.13 eV without RPBE)", "signs": "agree"}, "rates": {"about": "By transition-state theory, at kT/h over the highest in free energy of the top and the two sides, with no tunnelling, diffusion or count of equivalent paths. Where two fragments meet, a constant is per site, and is to be multiplied by both coverages. The adsorbate's atoms vibrate harmonically on a rigid slab, with imaginary modes and those under 50 cm⁻¹ raised to that, which understates the entropy of what is loosely bound.", "°C": [200, 300, 400], "forward": {"rev-vdW-DF2_zero_point_change_to_the_top_eV": -0.16, "rev-vdW-DF2_prefactor_over_the_top_at_300_°C_per_s": "1.9e+13", "log10_rate_constant_per_s": {"rev-vdW-DF2": [-0.7, 1.8, 3.6], "r²SCAN+rVV10": [-2.5, 0.3, 2.3], "optB88-vdW": [-0.8, 1.7, 3.5], "RPBE": [-0.5, 2.0, 3.7], "range": [2.0, 1.7, 1.4], "range_without_RPBE": [1.8, 1.5, 1.3]}}, "backward": {"rev-vdW-DF2_zero_point_change_to_the_top_eV": -0.14, "rev-vdW-DF2_prefactor_over_the_top_at_300_°C_per_s": "4.0e+12", "log10_rate_constant_per_s": {"rev-vdW-DF2": [1.9, 3.8, 5.1], "r²SCAN+rVV10": [0.8, 2.9, 4.4], "optB88-vdW": [1.2, 3.2, 4.6], "RPBE": [1.0, 3.0, 4.5], "range": [1.1, 0.9, 0.7], "range_without_RPBE": [1.1, 0.9, 0.7]}}}, "in_rev-vdW-DF2": {"apart": {"CCH2CH2CCCH2CHC*": "C to 3 Ir (×2); C to 1 Ir; C to 2 Ir (×2)", "O*": "O to 3 Ir", "CCH2CH2CCCHCHC*": "C to 3 Ir (×2); C to 1 Ir; C to 2 Ir", "OH*": "O to 2 Ir"}, "along_the_path": {"before": {"eV_against_the_top_on_the_structures_mesh": -0.35, "parting_C4–H5_Å": 1.1, "forming_H5–O16_Å": 2.04, "bonded": "C to 3 Ir (×2); C to 1 Ir; C to 2 Ir (×2); O to 1 Ir"}, "top": {"eV_against_the_top_on_the_structures_mesh": 0.0, "parting_C4–H5_Å": 1.32, "forming_H5–O16_Å": 1.27, "bonded": "C to 3 Ir (×2); C to 1 Ir; C to 2 Ir (×2); O to 1 Ir"}, "after": {"eV_against_the_top_on_the_structures_mesh": -0.59, "parting_C4–H5_Å": 2.13, "forming_H5–O16_Å": 0.98, "bonded": "C to 3 Ir (×2); C to 2 Ir (×2); O to 1 Ir"}}, "at_the_top": {"bonds_to_the_slab_Å": {"C1–Ir(s)": [1.96, 2.02, 2.1], "C2–Ir(s)": [2.32], "C7–Ir(s)": [2.02, 2.31], "C8–Ir(s)": [2.04, 2.29], "C15–Ir(s)": [1.96, 2.01, 2.12], "O16–Ir(s)": [1.86]}, "own_bonds_Å": {"C1–C2": 1.43, "C2–C4": 1.46, "C4–H5": 1.32, "C4–C7": 1.47, "C7–C8": 1.4, "C8–C9": 1.51, "C9–C12": 1.54, "C12–C15": 1.5}, "bader_charge_e": -1.26, "bader_charges_e": {"C1": -0.37, "C2": -0.04, "C4": -0.08, "C7": -0.18, "C8": -0.17, "C9": 0.05, "C12": 0.06, "C15": -0.35, "O16": -0.76}, "work_function_eV": {"clean": 5.75, "with_it": 4.59}, "d_band_centre_of_the_bonded_atoms_when_clean_eV": -2.13, "largest_move_of_a_slab_atom_Å": 0.29, "wavenumbers_cm-1": "1250i 125 151 159 204 237 260 320 345 365 383 403 406 476 499 517 591 660 667 732 749 787 818 928 945 954 977 1002 1063 1098 1111 1130 1165 1176 1232 1250 1276 1336 1357 1393 1408 1428 2931 2939 2960 2967 2985 3059", "structure_Å": "C1 0.00 0.00 1.32; C2 0.14 1.06 2.27; H3 -0.72 1.42 2.84; C4 1.50 1.37 2.70; H5 1.60 2.67 2.48; H6 1.72 1.29 3.78; C7 2.46 0.75 1.78; C8 3.17 -0.45 1.89; C9 3.29 -1.32 3.12; H10 2.29 -1.69 3.41; H11 3.67 -0.71 3.96; C12 4.24 -2.49 2.81; H13 3.91 -3.44 3.25; H14 5.26 -2.28 3.19; C15 4.31 -2.60 1.32; O16 1.61 3.86 2.03; Ir(s) -1.28 -0.81 0.08; Ir(s) 0.08 1.65 0.02; Ir(s) 1.56 -0.77 0.29; Ir(s) 2.94 1.61 0.02; Ir(s) 4.29 -0.78 0.22; Ir(s) 2.85 -3.20 0.06; Ir(s) 5.68 -3.16 0.04; Ir(s) 1.53 3.95 0.17"}}, "run_times": ["a search for a fragment's poses with the learned potential PET-MAD (111 atoms): 877 s on 16 vCPUs (AMD EPYC).", "a search for a step's saddles with the learned potential PET-MAD (112 atoms): 1,409 s on 16 vCPUs (AMD EPYC).", "rev-vdW-DF2 search for a saddle and its ends in our DFT code, with the learned potential PET-MAD choosing the steps, 2 runs (112 atoms): 1,057 to 1,469 s each on 16 vCPUs (AMD EPYC).", "rev-vdW-DF2 relaxation of a slab in our DFT code (96 atoms): 58 s on 16 vCPUs (AMD EPYC).", "rev-vdW-DF2 single point on a slab in our DFT code, with a search for lower electronic states, 3 runs (96 to 112 atoms): 30 to 700 s each on 16 vCPUs (AMD EPYC).", "r²SCAN+rVV10 single point on a slab in our DFT code, with a search for lower electronic states, 2 runs (96 to 112 atoms): 206 to 373 s each on 16 vCPUs (AMD EPYC).", "optB88-vdW single point on a slab in our DFT code, with a search for lower electronic states, 2 runs (96 to 112 atoms): 52 to 87 s each on 16 vCPUs (AMD EPYC).", "RPBE single point on a slab in our DFT code, with a search for lower electronic states, 2 runs (96 to 112 atoms): 39 to 74 s each on 16 vCPUs (AMD EPYC).", "searches for saddles and their ends with a learned potential, and not DFT (112 atoms): 9 s on one shared H100.", "rev-vdW-DF2 force constants of an adsorbate by finite differences in our DFT code, 3 runs (112 atoms): 739 to 944 s each on 16 vCPUs (AMD EPYC)."]}